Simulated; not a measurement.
{"formula": "K2GeF6", "space_group": "P-3m1", "property": "point defect", "of": {"defect": "Cl on F's site"}, "method": {"name": "r²SCAN supercell at one k-point, searched from several starting structures in PBEsol, corrected for its size, and set against HSE06's band edges", "program": "VASP 6.6.1, with our DFT code for the band edges and the permittivity, and pydefect 0.10.1 for the correction"}, "notes": ["Charges from +2 to −4 were calculated, in a supercell of 54 atoms whose images lie 9.7 Å apart. There, at one mean-value k-point, away from Γ, VASP relaxed 24 defect structures with PBEsol, and then, with r²SCAN, the best at each charge that the defect held. A relaxation stops, often at its first step in the second functional, once it is predicted to gain under 4 meV more in the first or 8 meV in the second, and that gain is counted. One that runs out of steps may have up to 50 meV left. The size correction (after Kumagai and Oba) uses a static permittivity of 5.7 to 7.5 by axis.", "The remaining notes are on the crystal's structure and ground state.", "The gap of a halide in r²SCAN is typically 25 to 35% too narrow, by our tests."], "caution": "Some of these results are doubtful; see the notes after them.", "values": {"host_band_gap_eV": 8.74, "stable_charges": [2, 1, 0], "further_charges_may_be_stable": true, "transition_levels": [{"charges": "+2/+1", "above_valence_band_eV": 1.08, "below_conduction_band_eV": 7.66}, {"charges": "+1/0", "above_valence_band_eV": 1.86, "below_conduction_band_eV": 6.88}], "formation_energy_with_fermi_level_at_valence_band_top_eV": {"+2": -2.14, "+1": -1.06, "0": 0.81}, "formation_energy_with_fermi_level_in_mid_gap_eV": 0.81, "growth_for_these_energies": {"favours_the_defect": "most", "chemical_potentials_from_elements_at_0_K_eV": {"Cl": -1.2, "F": -3.29}, "in_equilibrium_with": ["solid GeCl₄ from the Materials Project", "solid KCl from the Materials Project"]}, "unpaired_electrons": {"+2": 0, "+1": 1, "0": 0}, "capture_of_a_carrier": {"charge_before": 1, "captures": "electron", "zero_phonon_line_eV": 6.88, "relaxation_energy_eV": 2.06, "mean_phonon_energy_meV": 45, "huang_rhys_factor": 45.6, "classical_barrier_to_nonradiative_capture_eV": 2.81, "emission_peak_if_radiative_eV": 4.82, "emission_width_at_300_K_eV": 0.86}}, "structure": {"cell": {"a": 5.61, "c": 4.614}, "sites": [["K", "2d", "1/3", "2/3", 0.2991], ["Ge", "1a", 0, 0, 0], ["F", "6i", 0.1539, 0.8461, 0.7805]], "relaxed_in": "r²SCAN", "starting_structure": "a measured one from the Crystallography Open Database"}, "ground_state": {"method": "r²SCAN", "program": "our DFT code", "energy_above_hull_meV_per_atom": 0, "magnetic_order": "none"}, "notes_on_the_results": {"notes": ["Aligned by the mean electrostatic potential, HSE06's valence-band top lies 1.13 eV below r²SCAN's, and its conduction-band bottom 0.37 eV above r²SCAN's, whose gap is 7.24 eV with the supercell's settings. Unless it is said below, a deep level stays put while those edges move, so its depth changes by that edge's shift.", "At a charge of 0, it has 1 Ge at 2.20 Å and 4 K at 2.93 to 3.02 Å, where F had 1 Ge at 1.81 Å and 4 K at 2.82 to 2.96 Å. At a charge of +1, with one unpaired electron and 67% of the atoms' spin on one Cl, it has 5 F at 2.35 to 2.86 Å and 1 Ge at 2.40 Å, where F had 1 Ge at 1.81 Å and 4 F at 2.52 to 3.02 Å, and lies 0.4 Å off the site. At a charge of +2, it has 1 F at 1.72 Å, where F had 1 Ge at 1.81 Å (of which 1 Ge is now 2.46 Å away), and lies 0.6 Å off the site, and 2 F atoms have moved 0.7 to 1.0 Å towards the defect's site. At a charge of −2, it has 1 Ge at 2.23 Å and 4 K at 2.94 to 3.04 Å, where F had 1 Ge at 1.81 Å and 4 K at 2.82 to 2.96 Å, and lies 0.3 Å off the site. At a charge of −3, with one unpaired electron and 42% of the atoms' spin on one Ge, it has 1 Ge at 2.42 Å, 2 F at 2.82 Å and 4 K at 2.85 to 3.01 Å, where F had 1 Ge at 1.81 Å and 4 K at 2.82 to 2.96 Å, and lies 0.4 Å off the site.", "At a charge of +1 the defect can capture an electron from the conduction-band bottom, which frees 6.88 eV. The atoms then move, by 4.7 amu^½ Å in mass-weighted distance, and give 2.06 eV to phonons, so the emission peaks at 4.82 eV. Of that relaxation, 0.70 eV is the correction for the cell's size, mostly for the ions' polarisation beyond it. The motion and its forces are only those within the cell. By the forces that set off that motion, the phonons' mean energy is 45 meV, and so the Huang–Rhys factor is 46. That makes the band 0.72 eV wide at half its height in the cold, and 0.86 eV at 300 K. The two states' parabolas cross 2.8 eV up, which is the classical barrier to capture without light. Any error in HSE06's gap passes into these energies. Stiff modes rule the phonons' mean energy, so the Huang–Rhys factor is a lower bound. The electron is taken from its band's edge, though by this method it first traps itself in this crystal, by 1.57 eV, which would lower the zero-phonon line by as much. In our tests in GaN, this method's emission peaks were 0.15 to 0.9 eV too low.", "At a charge of −2, but for the move of the conduction-band bottom to HSE06's, electrons are bound hardly more deeply than in the perfect crystal, if at all, and may lie on the host. So that charge isn't counted. Whether a charge more negative than 0 is stable isn't known, since that turns on an energy that this method can't give.", "These numbers aren't settled, and are only for information. With the Fermi level at the valence-band top, the formation energy came out at 8.90 eV at a charge of −1, 15.84 eV at −2, 24.01 eV at −3 and 32.25 eV at −4. Counted from the valence-band top, the runs put the level (0/−2) at 7.51 eV, the level (−2/−3) at 8.18 eV and the level (−3/−4) at 8.24 eV.", "Cl₂ and F₂ are taken as no richer than at 1000 K and 1 bar, and all else is at 0 K. With the Fermi level less than 1.07 eV above the valence-band top its energy is below zero, so it would form until it had pushed the Fermi level back.", "The size correction reaches 1.6 eV, so the energy at a charge of +2 is less sure. The level (+2/+1) lies inside r²SCAN's own valence band, and would leave the gap if it moved with that edge to HSE06's. By this method, the last hole at a charge of +2 and +1 is bound hardly more deeply, if at all, than one that traps itself in the perfect crystal, which gains 1.75 eV with its self-interaction avoided. So it may belong or pass to the host, and those charges may not be stable. An electron that might trap itself beside it wasn't sought. Only the nearest neighbours are listed, so longer bonds may be left out. HSE06 often makes so wide a gap too narrow, by a few tenths of an eV or, in the widest, by over 2 eV, so levels may lie further from one edge or both than is given, and one just inside the true gap may be missed. The edges' error also passes into the formation energies of charged states, and of those with a shallow or localised carrier."], "on_the_method": {"known_error": "This sort of defect wasn't checked systematically, but donors' levels deeper than 0.1 eV were 0.4 eV from measured ones on average, and anion vacancies' 0.6 eV; formation energies were 0.5 eV off for Schottky and Frenkel pairs, nearly all in halides, and a like calculation of neutral oxygen vacancies was 0.8 eV off."}}, "run_times": {"this_property": ["Our DFT code, r²SCAN single point (9 atoms, 80 k-points): 5 s on 4 vCPUs (AMD EPYC).", "Our DFT code, HSE06 single point with band energies (9 atoms, 48 k-points, bands at 2 k-points): 18 s on 16 vCPUs (AMD EPYC).", "Our DFT code, r²SCAN single point with band energies (9 atoms, 175 k-points, bands at 4 k-points): 7 s on 4 vCPUs (AMD EPYC).", "Our DFT code, r²SCAN DFPT Γ-point phonons, permittivity and Born charges with their ground state (9 atoms, 80 k-points, further k-points of its own for the field's response): 13 s on 16 vCPUs (AMD EPYC).", "pydefect, finite-size charge corrections, 27 runs: 2 s each on 4 vCPUs, summing to 54 s.", "Its runs, timed or not, include those on the perfect crystal, and any on an element, but not those behind its hull of competing phases."]}}